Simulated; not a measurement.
{"formula": "La5Ni2Sn", "space_group": "I4/mcm", "property": "a calculation that gave no result", "of": {"calculation": "the spins' linear response", "settings": {"transition": "Curie", "functional": "r2SCAN"}}, "method": {"name": "the spins' linear response, for the crystal as relaxed in r²SCAN", "program": "dft"}, "caution": "The crystal's structure or ground state is in some doubt; see the notes after the results.", "structure": {"cell": {"a": 8.12, "c": 13.801}, "sites": [["La", "4c", 0, 0, 0], ["La", "16l", 0.1567, 0.6567, 0.1359], ["Ni", "8h", 0.3745, 0.8745, 0], ["Sn", "4a", 0, 0, 0.25]], "relaxed_in": "r²SCAN", "starting_structure": "a calculated one from the Alexandria database"}, "ground_state": {"method": "r²SCAN", "program": "dft", "energy_above_hull_meV_per_atom": 30, "magnetic_order": "ferromagnetic", "kind_of_order_is_decided_in_this_method": false}, "notes_on_the_results": {"notes": ["The calculation in r²SCAN gave no ordering temperature. In this calculation the moments die, so there is nothing to couple.", "The remaining notes are on the crystal's structure and ground state.", "The magnetic order is undecided, since the lowest states are too close to rank with confidence. DFT often gives a metal weak moments that the real one lacks, so this one's may not be real."]}, "run_times": {"this_calculation": ["r²SCAN single point (16 atoms, 32 k-points, spin-polarised, light settings): 58 s on 4 vCPUs (Intel Xeon)."]}}